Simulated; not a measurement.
{"material": "AlN with Sc on 33.3% of the cation sites, with the dopants in quasi-random arrangement 4, stress-free", "series": ["AlN with 16 Sc on cation sites, in a cell of 48 formula units, stress-free: the dopants' arrangement changes", "AlN with n Sc on cation sites, in a cell of 48 formula units, with the dopants in quasi-random arrangement 4, stress-free: the number n changes"], "method": "Plane-wave PAW DFT in our DFT code, with static nuclei, in a neutral periodic cell of 48 formula units, Al32Sc16N48. Structures were searched with the learned potential PET-MAD, which also proposed the steps, and relaxed on r²SCAN+rVV10's forces at the k-point (¼, ¼, ¼). Values in r²SCAN, PBEsol and LDA are each relaxed again in that functional, on its own lattice, and HSE06's are single points on the r²SCAN+rVV10 structures. Energies, gaps and charges are taken on four k-points that include Γ, after a search for lower electronic states, which also tries spin in the main method, and in the others if the gap is narrow. A gap is between the last filled and the first empty level there, a defect's included. The smooth cutoff is centred at 570 eV, or 510 eV in HSE06. The cell's size and c/a are free, and it keeps its hexagonal or cubic shape. The cations are in one fixed quasi-random arrangement. VASP 6.6.1 repeated the r²SCAN+rVV10 points at (¼, ¼, ¼) and 600 eV. Coordinations are Hoppe's effective ones, with their weighted bond lengths. The layered structure is the wurtzite's own cell, relaxed with each column's mean buckling held at zero, so it needn't be a minimum. Rock salt and zinc blende have a quasi-random arrangement of their own. Two cells' levels are lined up by the mean electrostatic potential at their N atoms. There is no vibrational, surface or interface energy.", "known_errors": ["The checks against measurements give mean differences, for r²SCAN+rVV10 unless another method is named. Our marks were set beforehand. A value's is in brackets, and changes between compositions or stresses have to be within 50% of their size, with 80% going the right way.", "The lattice constant a, against AlScN and GaScN films: 0.8% off on 13 values (mark 1%); the changes are 31% off; 9 of 9 go the right way. This met our marks.", "The ratio c/a, against AlScN, AlBN, GaScN and ZnMgO films: 0.9% off on 20 values (mark 1.5%); the changes are 33% off; 12 of 12 go the right way. This met our marks.", "The HSE06 gap, against AlScN, AlBN, AlYN and ZnMgO films: 12% off on 13 values (mark 10%); the changes are 39% off; 7 of 8 go the right way. This missed our marks.", "The dopant's share past which rock salt is lower than wurtzite, against where it first appears in films: 33% off on 4 values (mark 25%). This missed our marks. It's 49% against 35 to 40% in AlScN, 37% against 58% in ZnMgO, and 19% against 30% in AlCrN.", "Other dopants weren't checked, nor the effects of vacancies or strain.", "VASP's r²SCAN+rVV10 differs by 1% on 7 energies (of 339 meV per formula unit on average).", "In undoped crystals, on 33 energies (of 350 meV per formula unit on average), the differences from the RPA are 3% for r²SCAN+rVV10, 5% for r²SCAN, 9% for PBEsol, 6% for LDA and 4% for HSE06.", "A doped cell's stress-free phases are searched twice, the second time harder. So a lower form may remain.", "Another quasi-random arrangement of the dopants changed 36 energies between phases by 5% on average, and 27 meV per formula unit at most."], "energy_over_the_wurtzite_phase_meV_per_formula_unit": {"layered hexagonal (held flat)": {"r²SCAN+rVV10": 74.5, "r²SCAN": 85.0, "PBEsol": 40.5, "LDA": 30.9, "HSE06": 72.9, "r²SCAN+rVV10 in VASP": 72.4, "methods_agree_on_the_sign": "yes"}, "rock salt": {"r²SCAN+rVV10": 92.1, "r²SCAN": 137.7, "PBEsol": 17.2, "LDA": -6.7, "HSE06": 100.0, "r²SCAN+rVV10 in VASP": 88.2, "methods_agree_on_the_sign": "no"}, "zinc blende": {"r²SCAN+rVV10": 105.8, "r²SCAN": 104.3, "PBEsol": 101.2, "LDA": 105.5, "HSE06": 109.2, "r²SCAN+rVV10 in VASP": 107.0, "methods_agree_on_the_sign": "yes"}}, "lowest_of_these": {"r²SCAN+rVV10": "wurtzite", "r²SCAN": "wurtzite", "PBEsol": "wurtzite", "LDA": "rock salt", "HSE06": "wurtzite", "r²SCAN+rVV10 in VASP": "wurtzite"}, "changes": {"from": "AlN with Sc on 33.3% of the cation sites, stress-free", "the wurtzite phase's own energy, in meV per formula unit": {"r²SCAN+rVV10": -0.7, "r²SCAN": -0.6, "PBEsol": -1.0, "LDA": -1.1, "HSE06": -0.8, "methods_agree_on_the_sign": "too close to tell"}, "the layered hexagonal (held flat) phase's energy over the wurtzite phase's, in meV per formula unit": {"r²SCAN+rVV10": -1.1, "r²SCAN": -1.3, "PBEsol": -0.2, "LDA": -0.1, "HSE06": -1.2, "methods_agree_on_the_sign": "too close to tell"}, "the rock salt phase's energy over the wurtzite phase's, in meV per formula unit": {"r²SCAN+rVV10": -9.8, "r²SCAN": -9.7, "PBEsol": -9.2, "LDA": -10.0, "HSE06": -9.0, "methods_agree_on_the_sign": "yes"}, "the zinc blende phase's energy over the wurtzite phase's, in meV per formula unit": {"r²SCAN+rVV10": 2.2, "r²SCAN": 2.2, "PBEsol": 2.3, "LDA": 2.3, "HSE06": 2.3, "methods_agree_on_the_sign": "yes"}, "the wurtzite phase's gap, in eV": {"r²SCAN+rVV10": 0.04, "r²SCAN": 0.03, "PBEsol": 0.08, "LDA": 0.09, "HSE06": 0.03, "methods_agree_on_the_sign": "too close to tell"}, "the wurtzite phase's last filled and first empty levels, in eV": {"HSE06": [0.01, 0.04]}}, "phases": {"wurtzite": {"search": "PET-MAD relaxed 51 starts, of which 51 kept this phase, and r²SCAN+rVV10 refined 2.", "r²SCAN+rVV10": {"a_A": 3.264, "c_A": 4.988, "c_over_a": 1.528, "mean_u": 0.3956, "least_and_most_buckling_of_a_column_A": [0.34, 0.62], "volume_per_cation_site_A3": 23.01, "by_element": {"Al": {"coordination": 4.0, "bond_A": 1.907, "bader_charge_e": 2.49}, "Sc": {"coordination": 4.0, "bond_A": 2.074, "bader_charge_e": 1.88}, "N": {"coordination": 3.8, "bond_A": 1.946, "bader_charge_e": -2.29}}}, "r²SCAN": {"a_A": 3.266, "c_A": 5.007}, "PBEsol": {"a_A": 3.27, "c_A": 4.97}, "LDA": {"a_A": 3.247, "c_A": 4.914}, "gap_eV": {"r²SCAN+rVV10": 3.74, "r²SCAN": 3.78, "PBEsol": 3.27, "LDA": 3.23, "HSE06": 4.61}}, "layered hexagonal (held flat)": {"r²SCAN+rVV10": {"a_A": 3.429, "c_A": 4.281, "c_over_a": 1.249, "mean_u": 0.5, "least_and_most_buckling_of_a_column_A": [0.0, 0.0], "volume_per_cation_site_A3": 21.8, "by_element": {"Al": {"coordination": 4.6, "bond_A": 1.975, "bader_charge_e": 2.51}, "Sc": {"coordination": 4.9, "bond_A": 2.109, "bader_charge_e": 1.88}, "N": {"coordination": 4.6, "bond_A": 2.013, "bader_charge_e": -2.3}}}, "r²SCAN": {"a_A": 3.433, "c_A": 4.288}, "PBEsol": {"a_A": 3.434, "c_A": 4.27}, "LDA": {"a_A": 3.408, "c_A": 4.229}, "gap_eV": {"r²SCAN+rVV10": 1.93, "r²SCAN": 1.95, "PBEsol": 1.52, "LDA": 1.46, "HSE06": 2.77}, "last_filled_and_first_empty_levels'_shifts_from_the_wurtzite_phase_eV": {"HSE06": [1.32, -0.51]}}, "rock salt": {"search": "PET-MAD relaxed 51 starts, of which 51 kept this phase, and r²SCAN+rVV10 refined 2.", "r²SCAN+rVV10": {"a_A": 4.21, "volume_per_cation_site_A3": 18.66, "by_element": {"Sc": {"coordination": 5.9, "bond_A": 2.164, "bader_charge_e": 1.89}, "Al": {"coordination": 5.9, "bond_A": 2.067, "bader_charge_e": 2.52}, "N": {"coordination": 5.8, "bond_A": 2.094, "bader_charge_e": -2.31}}}, "r²SCAN": {"a_A": 4.216}, "PBEsol": {"a_A": 4.209}, "LDA": {"a_A": 4.174}, "gap_eV": {"r²SCAN+rVV10": 1.79, "r²SCAN": 1.81, "PBEsol": 1.31, "LDA": 1.25, "HSE06": 2.58}, "last_filled_and_first_empty_levels'_shifts_from_the_wurtzite_phase_eV": {"HSE06": [1.11, -0.92]}}, "zinc blende": {"search": "PET-MAD relaxed 51 starts, of which 51 kept this phase, and r²SCAN+rVV10 refined 2.", "r²SCAN+rVV10": {"a_A": 4.531, "volume_per_cation_site_A3": 23.25, "by_element": {"Sc": {"coordination": 4.0, "bond_A": 2.071, "bader_charge_e": 1.87}, "Al": {"coordination": 4.0, "bond_A": 1.911, "bader_charge_e": 2.48}, "N": {"coordination": 3.8, "bond_A": 1.949, "bader_charge_e": -2.28}}}, "r²SCAN": {"a_A": 4.537}, "PBEsol": {"a_A": 4.532}, "LDA": {"a_A": 4.495}, "gap_eV": {"r²SCAN+rVV10": 3.26, "r²SCAN": 3.29, "PBEsol": 2.79, "LDA": 2.79, "HSE06": 4.05}, "last_filled_and_first_empty_levels'_shifts_from_the_wurtzite_phase_eV": {"HSE06": [-0.19, -0.74]}}}, "r²SCAN+rVV10_structure_of_the_wurtzite_phase": {"cell_A": [[9.791, 0.0, 0.0], [0.0, 11.306, 0.0], [0.0, 0.0, 9.976]], "fractional_positions": {"Al": "0.0006 0.9966 0.9988; 0.0030 0.1655 0.2582; 0.1619 0.4249 0.2595; 0.0005 0.9954 0.5053; 0.0053 0.1639 0.7482; 0.1601 0.4146 0.7489; 0.0013 0.5066 0.0024; 0.1601 0.7530 0.0043; 0.0049 0.6642 0.2520; 0.1649 0.9204 0.2544; 0.0043 0.5065 0.5037; 0.1590 0.7537 0.4980; 0.9998 0.6679 0.7524; 0.1554 0.9150 0.7495; 0.3302 0.1611 0.2611; 0.3311 0.9929 0.5092; 0.4942 0.2501 0.5107; 0.3252 0.1659 0.7452; 0.4946 0.4176 0.7509; 0.4985 0.7516 0.9987; 0.3237 0.6690 0.2577; 0.3274 0.5022 0.5079; 0.5014 0.7506 0.5048; 0.5064 0.9124 0.7557; 0.6731 0.9928 0.0016; 0.8488 0.4151 0.2554; 0.8422 0.2530 0.5079; 0.8440 0.4234 0.7501; 0.8405 0.7496 0.9963; 0.8389 0.7484 0.5078; 0.6707 0.6716 0.7536; 0.8373 0.9119 0.7558", "Sc": "0.1625 0.2503 0.0078; 0.1658 0.2514 0.4860; 0.3249 0.9930 0.9852; 0.4962 0.2437 0.9884; 0.4876 0.4157 0.2488; 0.3229 0.5114 0.9907; 0.4893 0.9137 0.2425; 0.3280 0.6749 0.7355; 0.8420 0.2497 0.9894; 0.6710 0.1734 0.2517; 0.6687 0.9931 0.4955; 0.6708 0.1649 0.7370; 0.6730 0.5030 0.9909; 0.6704 0.6658 0.2439; 0.8482 0.9120 0.2422; 0.6695 0.4968 0.4984", "N": "0.0160 0.0103 0.1887; 0.1683 0.2548 0.2289; 0.9862 0.1545 0.4471; 0.1655 0.4340 0.4481; 0.9964 0.0003 0.6950; 0.1639 0.2496 0.6975; 0.0050 0.1506 0.9355; 0.1507 0.4215 0.9377; 0.0035 0.5024 0.1947; 0.1638 0.7549 0.2002; 0.9987 0.6670 0.4433; 0.1655 0.9182 0.4468; 0.0029 0.5065 0.6926; 0.1468 0.7589 0.6855; 0.0032 0.6669 0.9435; 0.1461 0.9062 0.9374; 0.3160 0.0064 0.1946; 0.4839 0.2408 0.1971; 0.3465 0.1534 0.4527; 0.4828 0.4118 0.4583; 0.3314 0.9939 0.7051; 0.4861 0.2539 0.7027; 0.3235 0.1642 0.9315; 0.4959 0.4198 0.9423; 0.3135 0.5109 0.2001; 0.4840 0.7377 0.1883; 0.3315 0.6689 0.4571; 0.4855 0.9085 0.4507; 0.3278 0.4921 0.7008; 0.5138 0.7541 0.6944; 0.3281 0.6897 0.9420; 0.5136 0.9116 0.9491; 0.6702 0.9979 0.1977; 0.8542 0.2560 0.1982; 0.6684 0.1815 0.4704; 0.8543 0.4121 0.4471; 0.6712 0.9846 0.7016; 0.8515 0.2601 0.7003; 0.6716 0.1515 0.9483; 0.8502 0.4261 0.9370; 0.6797 0.4858 0.2086; 0.8509 0.7391 0.1833; 0.6693 0.6774 0.4530; 0.8492 0.9059 0.4501; 0.6678 0.5011 0.7122; 0.8366 0.7476 0.7005; 0.6686 0.6820 0.9469; 0.8375 0.9136 0.9512"}}, "run_times": ["one phase's search with PET-MAD, and its r²SCAN+rVV10 relaxations in our DFT code, 6 runs (96 atoms): 102 to 171 s each on 8 vCPUs (AMD EPYC, Intel Xeon).", "one route's r²SCAN+rVV10 relaxations and elastic bands in our DFT code, with starts and steps from PET-MAD (96 atoms): 1,103 s on 8 vCPUs (Intel Xeon).", "r²SCAN+rVV10 single points in our DFT code, with a search for lower electronic states and Bader charges (96 atoms): 1,799 s on 8 vCPUs (Intel Xeon).", "the phases, bands and saddle relaxed again in r²SCAN, in our DFT code, with steps from PET-MAD (96 atoms): 1,172 s on 8 vCPUs (Intel Xeon).", "r²SCAN single points in our DFT code, with a search for lower electronic states (96 atoms): 709 s on 8 vCPUs (Intel Xeon).", "the phases, bands and saddle relaxed again in PBEsol, in our DFT code, with steps from PET-MAD (96 atoms): 411 s on 8 vCPUs (AMD EPYC).", "PBEsol single points in our DFT code, with a search for lower electronic states (96 atoms): 206 s on 8 vCPUs (Intel Xeon).", "the phases, bands and saddle relaxed again in LDA, in our DFT code, with steps from PET-MAD (96 atoms): 983 s on 8 vCPUs (Intel Xeon).", "LDA single points in our DFT code, with a search for lower electronic states (96 atoms): 180 s on 8 vCPUs (Intel Xeon).", "HSE06 single points in our DFT code, with a search for lower electronic states (96 atoms): 748 s on 16 vCPUs (AMD EPYC)."]}